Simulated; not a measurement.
{"formula": "CaCO3", "space_group": "R-3c", "property": "the electronic and static permittivities, Born charges and optical vibrations at Γ", "method": {"name": "the dielectric response, starting from the crystal as relaxed in r²SCAN+D3", "program": "our DFT code", "run_in": "r²SCAN+D3", "as_run": ["Our DFT code calculated the response to a field and the vibrations at Γ by perturbation theory in r²SCAN+D3, for the relaxed crystal."], "by_quantity": ["birefringence: r²SCAN+D3, of the electrons alone, at long wavelengths; in size", "refractive index: r²SCAN+D3, of the electrons alone, at long wavelengths"], "in_general": "Perturbation theory gives the electronic permittivity and, except in most magnets, the Born charges. Where it can't take the ground state's functional, another stands in. Harmonic vibrations give the ions' part. Against measurements, r²SCAN's electronic permittivity was typically 5% off (HSE06's 2%), at worst 31% high or 66% low, and the top frequency 3%. Across 120 crystals, r²SCAN's static permittivity was typically 4% off below 20, and 21% above. Our DFT code gives the electrons' response and force constants. A repeat uses VASP. Our own scripts take slopes where runs give only forces or Berry phases, impose symmetry and sum rules, find the modes, and apply Gonze and Lee's formulas."}, "notes": ["Our DFT code calculated the response to a field and the vibrations at Γ by perturbation theory in r²SCAN+D3, for the relaxed crystal."], "values": {"electronic_permittivity": 2.64, "static_permittivity": 8.7, "refractive_index": 1.624, "birefringence": 0.172, "lowest_optical_vibration_at_Γ_in_cm⁻¹": 92, "highest_vibration_at_Γ_without_the_longitudinal_shift_in_cm⁻¹": 1448, "highest_vibration_at_Γ_with_the_longitudinal_shift_in_cm⁻¹": 1565}, "structure": {"cell": {"a": 4.994, "c": 16.849}, "sites": [["Ca", "6b", 0, 0, 0], ["C", "6a", 0, 0, 0.25], ["O", "18e", 0.2574, 0, 0.25]], "relaxed_in": "r²SCAN+D3", "starting_structure": "a measured one from the Crystallography Open Database"}, "notes_on_the_results": {"notes": ["Electronic permittivity ε∞, with the ions held: 2.82 in the plane of a and b and 2.27 along c, with a mean of 2.64. Well below the gap and above the vibrations, the mean gives a refractive index of 1.624, and the birefringence is 0.172, with the lower index for a field along c.", "Born charges in e, as means over directions: Ca +2.46, C +2.27 (principal values +0.32, +3.24 and +3.24), O −1.58 (principal values −2.58, −1.34 and −0.80).", "Static permittivity, with the ions free and the cell held: 8.98 in the plane of a and b and 8.02 along c, with a mean of 8.66. Of the 6.03 that the ions add to the mean, 1.83 comes from the vibration at 97 cm⁻¹ (kinetic energy 72% O and 27% Ca), 1.36 from that at 92 cm⁻¹ (79% O and 19% Ca) and 1.23 from that at 305 cm⁻¹ (51% O and 43% Ca). The polar vibrations' mean frequency, weighted by what each adds and taken over inverse squares, is 125 cm⁻¹.", "Optical vibrations at Γ, without the longitudinal shift, run from 92 to 1448 cm⁻¹, and number 27. The lowest one's kinetic energy is 79% O and 19% Ca, and the highest one's 74% C and 26% O. With the field that a long polar wave brings, the highest frequency in any direction is 1565 cm⁻¹."]}, "run_times": {"this_calculation": ["Our DFT code, r²SCAN+D3 DFPT Γ-point phonons, permittivity and Born charges with their ground state (10 atoms, 108 k-points): 45 s on 16 vCPUs (AMD EPYC)."]}}